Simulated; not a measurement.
{"formula": "NaHgAuS2", "space_group": "Pccm", "property": "Mössbauer parameters", "of": {"nucleus": "197Au"}, "method": {"name": "r²SCAN+rVV10", "program": "dft", "known_error": "Those of linear gold(I) were 11 to 38% too small, and those of square-planar gold(III) up to 1.9 mm/s off, most of all where the measured one is near zero."}, "notes": ["Spin–orbit coupling is left out, which can move the gradients at and beside Hg and Au. In our tests it moved some heavy elements' by next to nothing, and Bi's in Bi₂Se₃ by over half.", "The line was fitted to shifts from −1.47 to +2.45 mm/s, so one outside that range may be further off.", "The remaining notes are on the crystal's structure and ground state.", "The gap in r²SCAN+rVV10 is typically 20 to 30% too narrow, by our tests."], "values": {"sites": {"Au": {"isomer_shift_mm_per_s": null, "quadrupole_splitting_mm_per_s": -6.5, "Vzz_1e21_V_per_m2": -61.3, "asymmetry": 0.06, "Vzz_axis": "towards a neighbouring S"}}}, "structure": {"cell": {"a": 5.167, "b": 6.275, "c": 7.188}, "sites": [["Na", "2e", 0, 0, 0.25], ["Hg", "2h", 0.5, 0.5, 0.25], ["Au", "2d", 0.5, 0, 0], ["S", "4q", 0.2321, 0.2944, 0]], "relaxed_in": "r²SCAN+rVV10", "starting_structure": "a calculated one from the Alexandria database"}, "ground_state": {"method": "r²SCAN+rVV10", "program": "dft", "energy_above_hull_meV_per_atom": 51, "magnetic_order": "none"}, "notes_on_the_results": {"notes": ["The parameters are for atoms at rest. Velocities are for the γ ray of 77.3 keV. The splitting has the sign of eQVzz, for the ground level's tabulated quadrupole moment Q of +547 mb (Stone, IAEA, INDC(NDS)-0833, 2021).", "At Au the isomer shift comes out as +3.76 mm/s.", "By Löwdin's projections in the DFT code, Au's d orbitals hold 9.68 electrons, and dxy + dx²−y² − (dxz + dyz)/2 − dz² is +0.26, with z along the axis of Vzz. These counts move charge from anions to cations, so they compare only between sites with like neighbours, and to about 0.03 electron. A positive imbalance makes Vzz more positive, but uneven p orbitals, which aren't counted, often outweigh it.", "The isomer shift is against a source in Pt, from the density at the nucleus by a straight line that is fitted to the measured shifts of 12 sites. It misses those by nearly a fifth of their range, so the shift isn't given as a value."]}, "run_times": {"this_property": ["r²SCAN+rVV10 single point with electric field gradients (10 atoms, 160 k-points): 26 s on 4 vCPUs (Intel Xeon).", "r²SCAN+rVV10 single point (10 atoms, 160 k-points): 22 s on 4 vCPUs (Intel Xeon).", "Together these used 3.2 vCPU-minutes."]}}